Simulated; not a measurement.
{"formula": "Ba2Ta2O7", "space_group": "C2/m", "property": "band gap under pressure", "method": {"name": "r²SCAN, from cells of slightly less and more volume with the shape and atoms relaxed, at 0 K", "program": "dft", "known_error": "In our tests of r²SCAN on nine mostly stiff crystals without moments, the gap's dE/d ln V was on average 1.0 eV from the measured one and its dE/dP 7 meV per GPa, though a soft crystal's error per GPa can be many times that."}, "notes": ["The slopes leave out spin–orbit coupling, which can change them.", "The remaining notes are on the crystal's structure and ground state.", "In a wide-gap oxide of Ti, V, Nb, Ta, Mo or W, the gap in r²SCAN is typically 0 to 15% below the measured edge of absorption, by our tests."], "caution": "Some of these results are doubtful; see the notes after them.", "values": {"gap_slope_with_pressure_meV_per_GPa": 13.7, "gap_slope_with_log_volume_eV": -0.71, "least_direct_gap_slope_with_log_volume_eV": -0.76, "hydrostatic_bulk_modulus_GPa": 52.3}, "structure": {"cell": {"a": 7.961, "b": 10.555, "c": 5.474, "beta": 101.68}, "sites": [["Ba", "4g", 0, 0.304, 0], ["Ta", "4i", 0.2229, 0, 0.4143], ["O", "2c", 0, 0, 0.5], ["O", "4i", 0.3858, 0, 0.7038], ["O", "8j", 0.2396, 0.1428, 0.2298]], "relaxed_in": "r²SCAN", "starting_structure": "a calculated one from the Alexandria database"}, "ground_state": {"method": "r²SCAN", "program": "dft", "energy_above_hull_meV_per_atom": 145, "band_gap_eV": 4.71, "band_gap_with_spin_orbit_eV": 4.7, "magnetic_order": "none"}, "notes_on_the_results": {"notes": ["With 2% less and more volume (steps of 0.02 in ln V), and the shape and atoms relaxed, the pressure changes by +1.04 and −1.05 GPa, which is a bulk modulus of 52.3 GPa. Each 1% of volume changes a by 0.12%, b by 0.63% and c by 0.32%, and the angles too.", "The r²SCAN gap changes by +11 meV when squeezed and by −18 meV when stretched, so dE/d ln V is −0.71 eV and dE/dP is 13.7 meV per GPa. The two sides differ, so that slope is rough.", "The least direct gap changes by +12 meV when squeezed and by −19 meV when stretched, so its dE/d ln V is −0.76 eV and its dE/dP is 14.6 meV per GPa. The two sides differ, so that slope is rough.", "A slope of under 1 eV in the volume is within the method's error, so even its sign is unsure.", "The remaining notes are on the crystal's structure and ground state.", "Another structure of this formula, one from the Materials Project in space group Cmcm, lies 132 meV per atom below the crystal."]}, "run_times": {"this_property": ["r²SCAN relaxation in a fixed cell, 9 runs (11 atoms, 200 k-points): from 9 s (3 steps) to 17 s (5 steps) on 16 vCPUs (AMD EPYC), summing to 1.9 min.", "r²SCAN single point with band energies, 3 runs (11 atoms, 48 k-points, bands at 52 k-points): 12 to 15 s each on 4 vCPUs (AMD EPYC), summing to 41 s.", "Together these used 34 vCPU-minutes."]}}